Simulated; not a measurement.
{"formula": "Hf3TiO8", "space_group": "I-42m", "property": "core-level binding energy in X-ray photoemission", "of": {"line": "Ti 2p3/2"}, "method": {"name": "HSE06 without the valence electrons' spin–orbit coupling, with a core electron taken out of one atom in a supercell of 96 atoms, and the valence electrons relaxed (ΔSCF)", "program": "dft", "known_error": "In our tests without moments, this calculation in HSE06 missed 25 measured lines of B to Ti by 0.45 eV on average, mostly on the low side."}, "notes": ["The hole leaves the supercell charged. The DFT code adds 0.40 eV for its periodic images, with the electrons' permittivity of 4.6 to 5.2 that it gives in r²SCAN.", "Counted from the valence band's top, an energy tells as much of that top as of the atom's charge, and a spectrum that is counted from the Fermi level would lie higher.", "The energies are the calculation's own, with no measured line to set their scale. In the supercell, the DFT code's search for a lower state of the electrons was off. Satellites, vibrations and surfaces are left out.", "The remaining notes are on the crystal's structure and ground state.", "In a wide-gap oxide of Ti, V, Nb, Ta, Mo or W, the gap in r²SCAN is typically 0 to 15% below the measured edge of absorption, by our tests."], "values": {"binding_energy_from_the_valence_band_top_eV": 455.0, "counted_from": "the valence band's top"}, "structure": {"cell": {"a": 5.012, "c": 10.408}, "sites": [["Hf", "2a", 0, 0, 0], ["Hf", "4d", 0, 0.5, 0.25], ["Ti", "2b", 0, 0, 0.5], ["O", "8i", 0.208, 0.208, 0.1572], ["O", "8i", 0.2238, 0.2238, 0.4084]], "relaxed_in": "r²SCAN", "starting_structure": "an ordered model of a disordered alloy, made by putting other elements into a structure from the Materials Project or the Crystallography Open Database and relaxing it with the learned potential PET-OMat"}, "ground_state": {"method": "r²SCAN", "program": "dft", "energy_above_hull_meV_per_atom": 35, "magnetic_order": "none"}, "notes_on_the_results": {"notes": ["The same calculation in plain r²SCAN gives 457.85 eV. Part of that difference is the core's own, and alike in all of the element's crystals."]}, "run_times": {"this_property": ["HSE06 single point (12 atoms, 72 k-points): 16 s on 16 vCPUs (AMD EPYC).", "r²SCAN DFPT permittivity and Born charges with their ground state (12 atoms, 75 k-points, further k-points of its own for the field's response): 16 s on 4 vCPUs (AMD EPYC).", "pydefect, image-charge correction: 2 s on 4 vCPUs (AMD EPYC).", "HSE06 ΔSCF core-level binding energy from a ground state and a spin-polarised core-hole run (96 atoms, 9 k-points): 32 min on 32 vCPUs (AMD EPYC).", "r²SCAN single point (12 atoms, 72 k-points): 8 s on 4 vCPUs (AMD EPYC).", "r²SCAN ΔSCF core-level binding energy from a ground state and a spin-polarised core-hole run (96 atoms, 9 k-points): 3.9 min on 16 vCPUs (AMD EPYC).", "Together these used 18 vCPU-hours."]}}